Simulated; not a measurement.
{"formula": "PtS2", "space_group": "P-3m1", "property": "infrared spectrum", "method": {"name": "r²SCAN+rVV10, from the harmonic vibrations at Γ and the Born charges, with the response to a field in r²SCAN", "program": "dft", "known_error": "In our tests of r²SCAN on 200 measured infrared and Raman lines of 41 crystals, half of the frequencies were within 1.6% and nine in ten within 7%, soft ones worst, but no intensity was compared with a measurement."}, "notes": ["By symmetry, the optical modes are A1g + Eg, seen in Raman spectra alone; and A2u + Eu, seen in infrared spectra alone.", "Only a few kinds of bond are examined in naming a mode's motion, so it may also stretch others.", "The lines are at their harmonic, transverse frequencies. Stability away from Γ wasn't calculated. Intensities are areas, averaged over directions and for a mole of the formula as it's written. A relative one has the largest as 100, and is null where symmetry forbids the line. Brackets give the direction of the field that is absorbed. Only the main shares of the kinetic energy are given.", "The values leave out spin–orbit coupling."], "caution": "The crystal's structure or ground state is in some doubt; see the notes after the results.", "structure": {"cell": {"a": 3.552, "c": 5.128}, "sites": [["Pt", "1a", 0, 0, 0], ["S", "2d", "1/3", "2/3", 0.2391]], "relaxed_in": "r²SCAN+rVV10", "starting_structure": "a calculated one from the Open Quantum Materials Database"}, "values": {"infrared_active_lines": 2, "strongest_line_cm-1": 310, "its_intensity_km_per_mol": 408, "total_intensity_km_per_mol": 408, "highest_polar_longitudinal_frequency_cm-1": 328, "lines": [{"frequency_cm-1": 305, "symmetry": "Eg", "relative_intensity": null, "raman_active": true, "kinetic_energy": "S 100%"}, {"frequency_cm-1": 310, "symmetry": "Eu (⊥ c)", "relative_intensity": 100, "raman_active": false, "kinetic_energy": "S 75%, Pt 25%", "motion": "stretches Pt–S"}, {"frequency_cm-1": 327, "symmetry": "A2u (∥ c)", "relative_intensity": 0, "raman_active": false, "kinetic_energy": "S 75%, Pt 25%"}, {"frequency_cm-1": 344, "symmetry": "A1g", "relative_intensity": null, "raman_active": true, "kinetic_energy": "S 100%"}]}, "ground_state": {"method": "r²SCAN+rVV10", "program": "dft", "energy_above_hull_meV_per_atom": 0, "magnetic_order": "none"}, "notes_on_the_results": {"notes": ["The Born charges, as means over directions and each element's atoms, are 2.06 for Pt and −1.03 for S. A line's dipole needn't follow from the mean Born charges, since their principal values run from −0.16 to 3.18 for Pt and from −1.59 to 0.08 for S.", "The remaining notes are on the crystal's structure and ground state.", "The crystal's relaxation began in space group C2/m with 3 atoms in the primitive cell, and ended within 0.03 Å of the higher symmetry of space group P-3m1.", "At its size, the gap in r²SCAN+rVV10 is typically 20 to 40% too narrow, by our tests, and can be under half the real one."]}, "run_times": {"this_property": ["r²SCAN+rVV10 finite-difference Γ-point phonons with their ground state (3 atoms, 450 k-points): 11 s on 16 vCPUs (AMD EPYC).", "r²SCAN DFPT permittivity and Born charges with their ground state (3 atoms, 450 k-points, 1,323-point k-mesh for the density and further k-points of its own for the field's response): 23 s on 4 vCPUs (AMD EPYC).", "Together these used 4.5 vCPU-minutes."]}}